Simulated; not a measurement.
{"formula": "SrTa2O6", "space_group": "Pnma", "property": "a calculation that gave no result", "of": {"calculation": "band gap's change with temperature"}, "method": {"name": "the non-adiabatic theory of Allen, Heine and Cardona, with r²SCAN's electrons and harmonic phonons from displaced atoms in a supercell", "program": "VASP 6.6.1, and our DFT code for the ground state and the response to a field"}, "notes": ["The remaining notes are on the crystal's structure and ground state.", "In a wide-gap oxide of Ti, V, Nb, Ta, Mo or W, the gap in r²SCAN is typically 0 to 15% below the measured edge of absorption, by our tests."], "structure": {"cell": {"a": 11.044, "b": 7.638, "c": 5.625}, "sites": [["Sr", "4c", 0.0394, 0.25, 0.0378], ["Ta", "8d", 0.1426, 0.5043, 0.5354], ["O", "4c", 0.1461, 0.25, 0.4695], ["O", "4c", 0.3702, 0.25, 0.1384], ["O", "8d", 0.0242, 0.5337, 0.2819], ["O", "8d", 0.2134, 0.0489, 0.859]], "relaxed_in": "r²SCAN", "starting_structure": "a measured one from the Crystallography Open Database"}, "ground_state": {"method": "r²SCAN", "program": "our DFT code", "energy_above_hull_meV_per_atom": 0, "magnetic_order": "none"}, "notes_on_the_results": {"notes": ["In r²SCAN a phonon branch is imaginary or nearly so between the wave vectors that were calculated. Either the crystal is close to a distortion or the interpolation fails, and harmonic averages can't be trusted. A second run, in a wider supercell, could outlast the 20 hours that a run is given here."]}, "run_times": {"this_calculation": ["Our DFT code, r²SCAN single point (36 atoms, 24 k-points): 22 s on 4 vCPUs (AMD EPYC).", "Our DFT code, r²SCAN single point, 7 runs (36 atoms, 90 k-points): 9 to 15 s each on 16 vCPUs (AMD EPYC), summing to 81 s.", "Our DFT code, r²SCAN DFPT permittivity and Born charges with their ground state (36 atoms, 24 k-points, further k-points of its own for the field's response): 36 s on 16 vCPUs (AMD EPYC).", "The learned potential PET-OMAD, relaxation, and quasi-harmonic phonons in supercells (36-atom unit cell): 5.5 min on 16 vCPUs (AMD EPYC).", "Our DFT code, r²SCAN single point with band energies, 7 runs (36 atoms, bands at 52 k-points): from 14 s (24 k-points) to 27 s (16 k-points) on 16 vCPUs (AMD EPYC), summing to 2.2 min.", "The learned potential PET-MAD, relaxation, and quasi-harmonic phonons in supercells (36-atom unit cell): 7.0 min on 16 vCPUs (AMD EPYC)."]}}